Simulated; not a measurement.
{"material": "amorphous SiO₂/largely crystalline HfO₂ with an oxide layer of 50% Al and 50% Mg, at 3.6×10¹⁴ cations/cm²", "family": "thinner and thicker dipole layers between amorphous silica and largely crystalline hafnia", "design": {"dopant": "Mg", "codopant": "Al", "share": 50, "cations": 4}, "added_cations_1e14_per_cm2": {"Al": 1.81, "Mg": 1.81}, "method": "Learned potentials made this structure. NEP89 quenched the two films, and PET-MAD relaxed them, and then, with every mass set to 25 u, melted the middle of the stack at 5000 K, held it at 3200 K for 4.5 ps, cooled it to 1400 K in 9 ps and then to 100 K, and relaxed it. r²SCAN at 500 eV (PAW, Γ point, dipole correction) then relaxed it for up to 12 steps, towards 0.12 eV/Å. Atoms tagged 0 stayed where the potentials put them, and those tagged 2 moved as one body. The undoped stacks' and crystalline oxides' values were calculated beforehand in the DFT code, with the same PAW files. A threshold shift is the vacuum step of a blank, which is the same stack with a layer of HfO₂, less this stack's. The blank's layer has as many cations as this one. What HSE06 adds to the blank is taken from a blank with eight. No cell was tested for whether bonds still join the silica to the hafnia.", "check_against_measurements": "At this dose the method failed its check. With La, Al and Y, mean shifts from the blank were 0.165 V off, where predicting no shift gives 0.166, though the three came out in the measured order. From the stack with no layer, which wasn't the check's zero, they were 0.05 V off. The measured values were interpolated or scaled from other doses, and the other elements and quantities are unchecked at this one. Measured with Al alone, in other stacks: +40 mV for each 10¹⁴/cm² (Suarez-Segovia et al., IEEE Electron Device Letters), and +0.12 V for 0.56 nm of its oxide (Zheng et al., IEEE Transactions on Electron Devices, 2022). Measured with Mg alone, in other stacks: −0.2 V (Ritzenthaler et al., ICICDT 2015) and −0.5 V (Sato et al., VLSI Symposium 2008), both at unknown doses.", "limits": "There is no silicon channel, gate metal or fixed charge, and the layer was put at the interface by hand. The potentials have no explicit long-range electrostatics. PET-MAD's energies favour large dipoles more than r²SCAN's do, so it probably exaggerates differences between layers. The slab's free faces can set its gap. The melt's height is fixed by an assumed volume for each oxide, which the added thickness mostly repeats.", "note": "This is one small glass. Its step scatters from glass to glass by 0.6 to 1.2 V, depending on the layer, so only the mean of many is a prediction. A state's shares are as the DFT code divides it among the atoms, and another division would give other shares.", "zero_of_the_shifts": "The blank only adds HfO₂ to HfO₂, which should shift nothing, yet its vacuum step lies 0.21 ± 0.05 V from that of the stack with no layer, for an unknown cause. So the zero of these shifts is unsure by about that much, and those from the blank were mostly more negative than the measured ones. This layer's mean shift is negative from the blank and positive from the stack with no layer, so the calculation doesn't show which way it moves a threshold.", "threshold_shift_of_all_cells_V": {"mean": -0.054, "standard_error": 0.075, "cells": 126, "mean_from_the_stack_with_no_layer": 0.156}, "r2SCAN": {"vacuum_step_hafnia_less_silica_eV": -2.375, "slab_gap_eV": 3.336, "highest_filled_state_shares": {"O": 0.95, "Si": 0.03, "Hf": 0.0, "Al": 0.01, "Mg": 0.0}, "lowest_empty_state_shares": {"O": 0.39, "Si": 0.0, "Hf": 0.61, "Al": 0.0, "Mg": 0.0}, "threshold_shift_V": 1.376, "largest_force_left_eV_per_angstrom": 0.148, "dopants": {"Al": {"effective_coordination_number": 3.59, "oxygen_bond_angstrom": 1.745, "share_of_its_oxygens_on_Si": 0.86, "share_of_its_oxygens_on_Hf": 0.14}, "Mg": {"effective_coordination_number": 3.72, "oxygen_bond_angstrom": 1.949, "share_of_its_oxygens_on_Si": 0.86, "share_of_its_oxygens_on_Hf": 0.29}}, "Si_O_Si_bridges": 41, "oxygens_on_one_Si": 14, "O_O_bonds": 0}, "structure_from_the_learned_potentials": {"cell_angstrom": [10.5, 10.5, 27.0], "elements": "O O Si O O O O Si Si O O Si O O O Si O O Si Si Si O O Si O O O Si O O Si Si O O O O O Si Si O O O Si Si O O Si O O Si O O O O O O O O O Si O Si Si O O O O Si Si O O Si O Hf O Hf O Hf Hf O O Hf Hf O O O O Hf O O O O O O O Hf O Hf O Hf O Hf O O Hf O O Hf O O O Hf O Hf O O O O O Hf O O O Hf O O O O Hf Hf O Hf Hf Hf O O O Hf O O O O O Hf Al Al O O Mg O Mg O O", "tags": "011101000101001110010010000011001100010010101110111010100001101011110111112211121121222211222112111112122111222222221111121112121221121222211222111111111", "positions_angstrom": [[2.293, 9.936, 6.994], [7.836, 1.183, 10.842], [5.642, 8.381, 13.159], [2.966, 5.841, 10.54], [10.026, 10.475, 7.199], [9.439, 8.484, 11.114], [7.614, 9.796, 5.89], [3.198, 8.731, 6.399], [0.568, 2.601, 8.467], [4.502, 2.245, 12.752], [9.346, 1.275, 5.102], [3.113, 2.326, 11.814], [1.461, 1.271, 8.475], [9.196, 4.045, 5.234], [6.516, 4.152, 12.85], [6.484, 6.241, 9.534], [7.042, 8.408, 12.166], [6.15, 9.936, 8.046], [1.002, 10.329, 7.893], [7.585, 4.642, 11.718], [3.392, 6.002, 7.276], [3.493, 7.612, 7.552], [8.251, 6.091, 12.131], [0.441, 7.893, 5.599], [5.853, 1.203, 6.084], [0.282, 7.858, 7.241], [1.754, 5.787, 7.342], [6.083, 5.442, 6.541], [7.737, 7.211, 9.827], [3.811, 0.474, 8.752], [0.398, 6.431, 8.051], [9.341, 2.633, 6.023], [6.764, 4.841, 10.323], [3.554, 3.293, 10.58], [2.081, 8.043, 5.327], [0.166, 2.857, 6.925], [4.703, 9.292, 5.918], [2.939, 4.446, 9.622], [6.062, 10.117, 6.429], [10.09, 9.16, 5.018], [4.493, 7.448, 12.451], [6.029, 2.026, 8.545], [3.867, 7.194, 10.921], [9.2, 10.286, 5.794], [0.818, 9.461, 9.376], [1.476, 3.842, 9.135], [1.3, 7.866, 13.569], [9.614, 5.577, 7.455], [10.254, 1.524, 11.822], [5.183, 3.546, 13.526], [9.743, 2.463, 9.383], [6.267, 6.156, 7.984], [5.47, 9.998, 13.151], [4.55, 5.86, 6.074], [2.771, 0.818, 11.456], [10.116, 6.56, 5.087], [7.469, 5.895, 5.768], [5.995, 3.833, 6.545], [8.076, 2.392, 7.002], [5.394, 0.572, 8.949], [5.362, 0.033, 10.49], [9.087, 5.544, 5.879], [9.104, 2.097, 10.839], [3.85, 4.76, 8.245], [1.187, 8.117, 11.952], [3.178, 8.551, 10.444], [5.207, 6.989, 10.083], [0.451, 8.291, 10.475], [6.465, 2.39, 7.027], [8.791, 3.584, 11.578], [0.434, 6.851, 9.615], [8.172, 7.526, 11.348], [6.391, 4.682, 18.307], [8.109, 0.724, 17.767], [4.64, 0.555, 19.973], [8.132, 1.817, 21.552], [2.55, 8.703, 14.255], [1.142, 5.726, 17.825], [2.714, 5.272, 15.092], [6.378, 2.968, 21.98], [4.031, 4.611, 13.759], [6.467, 8.528, 16.544], [9.878, 4.403, 20.449], [10.155, 1.874, 17.589], [4.639, 5.805, 19.967], [9.885, 0.527, 21.926], [1.128, 0.56, 19.968], [4.634, 7.065, 21.549], [1.174, 4.45, 16.197], [1.123, 9.783, 16.401], [9.887, 8.218, 21.979], [8.135, 8.533, 20.165], [4.636, 8.532, 20.16], [8.011, 2.236, 16.412], [8.118, 9.942, 16.213], [4.632, 1.817, 21.552], [5.982, 2.011, 17.795], [4.733, 6.047, 17.893], [10.471, 8.199, 14.481], [6.389, 3.532, 16.576], [6.392, 9.958, 18.197], [1.129, 1.818, 21.55], [2.788, 1.79, 17.632], [1.129, 3.284, 20.159], [1.131, 7.068, 21.545], [4.534, 7.867, 17.008], [2.944, 5.023, 18.408], [9.732, 3.389, 16.327], [6.388, 0.527, 21.923], [4.632, 3.279, 20.157], [2.881, 5.775, 21.911], [9.884, 9.655, 20.452], [8.127, 5.811, 19.968], [2.88, 4.398, 20.446], [8.129, 3.284, 20.161], [1.123, 5.808, 19.965], [1.976, 2.987, 12.768], [2.911, 9.761, 18.304], [8.158, 7.432, 16.232], [9.787, 8.683, 16.296], [6.559, 7.146, 18.073], [2.882, 8.215, 21.977], [4.423, 10.373, 16.007], [4.449, 0.749, 17.875], [10.175, 7.157, 17.644], [6.382, 5.775, 21.925], [9.764, 9.911, 18.267], [6.382, 8.217, 21.982], [2.954, 8.844, 16.179], [6.387, 9.65, 20.454], [8.14, 0.56, 19.97], [1.185, 0.632, 17.902], [8.266, 6.083, 17.782], [6.38, 4.402, 20.451], [5.592, 2.678, 14.871], [9.879, 2.969, 21.979], [2.882, 0.526, 21.919], [8.133, 7.065, 21.553], [2.881, 2.967, 21.977], [4.683, 4.908, 16.275], [9.89, 4.626, 18.245], [1.134, 8.535, 20.155], [9.878, 5.776, 21.921], [2.885, 9.651, 20.452], [0.34, 2.561, 13.009], [3.536, 10.243, 10.33], [8.106, 4.722, 16.284], [1.702, 6.291, 13.801], [6.788, 10.421, 11.693], [10.157, 2.864, 14.521], [4.823, 0.854, 14.29], [5.918, 7.959, 14.677], [2.318, 6.824, 16.468]]}, "structure_after_r2SCAN": {"cell_angstrom": [10.5, 10.5, 27.0], "elements": "O O Si O O O O Si Si O O Si O O O Si O O Si Si Si O O Si O O O Si O O Si Si O O O O O Si Si O O O Si Si O O Si O O Si O O O O O O O O O Si O Si Si O O O O Si Si O O Si O Hf O Hf O Hf Hf O O Hf Hf O O O O Hf O O O O O O O Hf O Hf O Hf O Hf O O Hf O O Hf O O O Hf O Hf O O O O O Hf O O O Hf O O O O Hf Hf O Hf Hf Hf O O O Hf O O O O O Hf Al Al O O Mg O Mg O O", "tags": "011101000101001110010010000011001100010010101110111010100001101011110111112211121121222211222112111112122111222222221111121112121221121222211222111111111", "positions_angstrom": [[2.293, 9.936, 6.994], [7.892, 1.305, 11.024], [5.756, 8.332, 13.106], [2.979, 5.755, 10.563], [10.026, 10.475, 7.199], [9.511, 8.494, 11.09], [7.614, 9.796, 5.89], [3.198, 8.731, 6.399], [0.568, 2.601, 8.467], [4.637, 2.244, 12.584], [9.346, 1.275, 5.102], [3.211, 2.249, 11.679], [1.461, 1.271, 8.475], [9.196, 4.045, 5.234], [6.747, 4.075, 12.539], [6.703, 6.043, 9.495], [7.151, 8.326, 12.132], [6.15, 9.936, 8.046], [1.002, 10.329, 7.893], [7.965, 4.567, 11.579], [3.392, 6.002, 7.276], [3.493, 7.612, 7.552], [8.49, 6.053, 12.024], [0.441, 7.893, 5.599], [5.853, 1.203, 6.084], [0.282, 7.858, 7.241], [1.754, 5.787, 7.342], [6.083, 5.442, 6.541], [7.754, 7.236, 9.782], [3.826, 0.404, 8.801], [0.398, 6.431, 8.051], [9.341, 2.633, 6.023], [7.423, 4.672, 10.044], [3.633, 3.166, 10.403], [2.081, 8.043, 5.327], [0.166, 2.857, 6.925], [4.703, 9.292, 5.918], [2.952, 4.394, 9.6], [6.062, 10.117, 6.429], [10.09, 9.16, 5.018], [4.606, 7.369, 12.47], [6.029, 2.026, 8.545], [4.067, 6.967, 10.934], [9.2, 10.286, 5.794], [0.893, 9.444, 9.336], [1.452, 3.837, 9.161], [1.553, 8.007, 13.394], [9.614, 5.577, 7.455], [10.476, 1.397, 11.711], [5.397, 3.551, 13.259], [9.72, 2.407, 9.34], [6.267, 6.156, 7.984], [5.604, 9.945, 13.07], [4.55, 5.86, 6.074], [2.923, 0.696, 11.474], [10.116, 6.56, 5.087], [7.469, 5.895, 5.768], [5.995, 3.833, 6.545], [8.076, 2.392, 7.002], [5.403, 0.574, 8.942], [5.491, 0.029, 10.47], [9.087, 5.544, 5.879], [9.272, 1.998, 10.834], [3.85, 4.76, 8.245], [1.384, 8.265, 11.79], [3.608, 8.364, 10.325], [5.422, 6.283, 10.397], [0.499, 8.303, 10.417], [6.465, 2.39, 7.027], [9.253, 3.544, 11.669], [0.442, 6.841, 9.616], [8.275, 7.492, 11.283], [6.662, 4.835, 18.037], [8.381, 0.908, 17.504], [4.919, 0.747, 19.709], [8.411, 2.009, 21.288], [2.8, 8.845, 14.067], [1.421, 5.875, 17.552], [2.998, 5.382, 14.827], [6.657, 3.16, 21.716], [4.27, 4.647, 13.48], [6.701, 8.694, 16.374], [10.157, 4.594, 20.185], [10.422, 2.037, 17.322], [4.918, 5.997, 19.703], [10.164, 0.718, 21.662], [1.407, 0.752, 19.704], [4.913, 7.256, 21.285], [1.445, 4.599, 15.936], [1.398, 9.942, 16.168], [10.166, 8.41, 21.715], [8.414, 8.725, 19.901], [4.915, 8.724, 19.896], [8.275, 2.42, 16.178], [8.357, 10.127, 15.97], [4.911, 2.009, 21.288], [6.242, 2.185, 17.526], [5.0, 6.183, 17.633], [10.722, 8.333, 14.286], [6.655, 3.697, 16.294], [6.661, 10.14, 17.983], [1.408, 2.009, 21.286], [3.068, 1.946, 17.306], [1.408, 3.476, 19.895], [1.41, 7.26, 21.281], [4.769, 8.051, 16.93], [3.22, 5.155, 18.146], [9.991, 3.566, 16.065], [6.667, 0.718, 21.659], [4.91, 3.471, 19.893], [3.16, 5.967, 21.647], [10.163, 9.846, 20.188], [8.406, 6.002, 19.704], [3.159, 4.59, 20.182], [8.408, 3.475, 19.897], [1.402, 6.0, 19.701], [2.073, 3.018, 12.539], [3.168, 9.952, 18.064], [8.416, 7.631, 16.021], [10.039, 8.869, 16.076], [6.831, 7.292, 17.848], [3.161, 8.407, 21.713], [4.731, 10.46, 15.806], [4.728, 0.923, 17.623], [10.465, 7.316, 17.372], [6.661, 5.967, 21.661], [10.035, 10.082, 18.011], [6.661, 8.408, 21.718], [3.214, 8.973, 15.992], [6.666, 9.842, 20.19], [8.419, 0.751, 19.706], [1.462, 0.816, 17.633], [8.543, 6.247, 17.508], [6.659, 4.594, 20.187], [5.842, 2.752, 14.633], [10.158, 3.161, 21.715], [3.161, 0.718, 21.655], [8.412, 7.257, 21.289], [3.16, 3.158, 21.713], [4.952, 5.06, 15.993], [10.161, 4.797, 17.988], [1.413, 8.726, 19.891], [10.157, 5.968, 21.657], [3.164, 9.842, 20.188], [0.377, 2.745, 12.701], [3.694, 10.099, 10.359], [8.365, 4.904, 16.001], [1.963, 6.43, 13.584], [6.933, 10.353, 11.636], [10.351, 3.014, 14.286], [5.019, 0.914, 14.088], [6.058, 7.927, 14.62], [2.617, 6.954, 16.221]]}, "run_times": ["melt and quench of 2 cells with the learned potential PET-MAD, 64 runs (153 atoms): 1,910 to 5,342 s each on 4 vCPUs (AMD EPYC, Intel Xeon).", "r²SCAN relaxation, 128 runs (153 atoms): 105 to 599 s each on 16 vCPUs (AMD EPYC, Intel Xeon).", "HSE06 single point, 3 runs (153 atoms): 315 to 392 s each on 16 vCPUs (AMD EPYC)."]}